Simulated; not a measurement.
{"formula": "CrGe2", "space_group": "Pnma", "property": "plasma frequency and Fermi velocity", "method": {"name": "r²SCAN", "program": "The DFT code and BoltzTraP2 26.3.1", "known_error": "In our tests on 28 metals, its plasma frequencies missed the measured ones by 13% in the median and were mostly too high, most of all in the magnets Fe and FeSn, at 1.7 and 2.6 times the measured."}, "notes": ["BoltzTraP2 interpolated the bands from 486 irreducible k-points. The sums over the Fermi surface are at 300 K, without spin–orbit coupling. The plasma frequency is Drude's, unscreened. All electrons are taken to have one mean free path λ, which isn't calculated. Correlations that make electrons heavier are left out.", "These are the figures of the magnetic order that is given, and can change much with that order.", "The remaining notes are on the crystal's structure and ground state.", "r²SCAN puts the magnetic metals Cr, Fe and Co too low in energy beside many of their compounds, so one that has been made can seem unstable, most of all where that element is among its competing phases.", "r²SCAN can give a metal moments that are too large, or that the real one lacks, and can choose the wrong order.", "r²SCAN's large moments on Cr made several metals' volumes over 5% too large in our tests."], "caution": "The crystal's structure or ground state is in some doubt; see the notes after the results.", "structure": {"cell": {"a": 6.263, "b": 3.538, "c": 8.399}, "sites": [["Cr", "4c", 0.2477, 0.25, 0.172], ["Ge", "4c", 0.3629, 0.25, 0.4591], ["Ge", "4c", 0.4359, 0.25, 0.8647]], "relaxed_in": "r²SCAN", "starting_structure": "a guess, made by putting other elements into another crystal's structure, and relaxing or resizing it with learned potentials"}, "values": {"plasma_frequency_eV": 3.39, "rms_fermi_velocity_1e5_m_per_s": 4.63, "resistivity_times_mean_free_path_1e-16_ohm_m2": 20.3, "lowest_plasma_frequency_eV": 1.71, "highest_plasma_frequency_eV": 5.2, "resistivity_times_mean_free_path_along_best_axis_1e-16_ohm_m2": 8.87, "resistivity_times_mean_free_path_along_worst_axis_1e-16_ohm_m2": 78.1}, "ground_state": {"method": "r²SCAN", "program": "dft", "energy_above_hull_meV_per_atom": 133, "magnetic_order": "antiferromagnetic"}, "notes_on_the_results": {"notes": ["The plasma frequency is 5.20 eV along b, 2.15 along c and 1.71 along a, with a root mean square of 3.39. On their own k-mesh, these sums have 0.32 states per eV and atom at the Fermi level.", "The resistivity times λ is 8.87 × 10⁻¹⁶ Ω m² along b, 45.0 along c and 78.1 along a, with a harmonic mean of 20.3.", "The remaining notes are on the crystal's structure and ground state.", "Learned potentials relaxed some other structures of this formula and put them higher, and DFT didn't calculate them, so one may still be lower."]}, "run_times": {"this_property": ["r²SCAN single point with band energies, 5 runs (12 atoms, 490 k-points, spin-polarised): from 40 s (bands at 320 k-points) to 84 s (bands at 486 k-points) on 16 vCPUs (AMD EPYC), summing to 5.6 min.", "BoltzTraP2, band interpolation and Boltzmann transport, 3 runs (12 atoms): from 3 s (12 bands, 84 irreducible k-points) to 7 s (16 bands, 486 irreducible k-points) on 4 vCPUs (AMD EPYC), summing to 13 s.", "Together these used 91 vCPU-minutes."]}}